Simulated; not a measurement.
{"property": "adsorption energy", "adsorbate": "AcOH", "adsorbate_name": "acetic acid", "adsorbate_formula": "C2H4O2", "surface": "bare W(110)", "series": ["Adsorption of the carboxylic acids, RCOOH, on bare W(110), changing the group R", "Adsorption of AcOH on the close-packed faces of bare metals, changing the metal", "Adsorption of AcOH on the metals, nitrides and oxides that meet in selective deposition, changing the surface"], "definition": "The energy of the slab with one adsorbate, less those of the relaxed clean slab and the free adsorbate, so that a negative one means binding. It has no zero-point, thermal or spin–orbit term.", "method": "Plane-wave PAW DFT, with a dipole correction and Gaussian smearing of 0.2 eV, extrapolated to none. r²SCAN+rVV10 relaxed the slabs at a cutoff of 570 eV with a Γ-centred 3×3 mesh. rev-vdW-DF2 and vdW-DF2 each relaxed the lowest structure and its references again, with no search of its own (so a looser form may be lower in it) and with the slab scaled to its own lattice, at 510 eV (570 for vdW-DF2). The free adsorbate is in a box, at Γ with 0.01 eV of smearing. The DFT code's cutoffs are the middle of a smooth edge, and its single points have its search for lower electronic states. The slab's runs have no spin.", "slab": "The slab was cut from the bulk crystal, with 4 atomic layers. The lowest 2 are held at the bulk's places. Its cell has 64 W, and one adsorbate on one side, which is 0.88 per nm².", "search": "The learned potential PET-MAD with D3 and another learned potential proposed poses from 240 starts and 48 further moves. DFT took a few steps in 12 trials, and went on to relax 3. The search was for the whole molecule, and didn't look for its reactions, whose products may lie much lower. Starts were put in contact, so a barrier may lie between the gas and a structure here.", "known_errors": "Against 16 measured energies of NH₃ and small organic molecules on Cu, Ag, Au and Pt, r²SCAN+rVV10 failed our check. It missed them by 0.22 eV on average (31% of their mean), always binding too strongly, and changes between like cases by 0.22 eV (42%). The other methods' errors in the energies were 11% in rev-vdW-DF2, 34% in vdW-DF2 and 55% in RPBE (4 cases). Against the RPA on its own structures, on Cu, Ru, Mo and TiN, r²SCAN+rVV10 bound molecules more strongly by 0.42 eV on average (44%, in 38 cases), and atoms and radicals by 0.45 eV (12%, in 17). rev-vdW-DF2 did so by 21% and 13%. In 70 random cases, two searches that were at least as thorough as this one differed by over 0.05 eV in five (by up to 1.2 eV, or about 50%), and in a sixth only one of them found a minimum with the molecule whole. So a lower structure is missed in a few per cent or more. In 25 cases, 1.3 to 2 times the area moved the energy by 0.02 eV on average (1%), and 0.19 at most. On ten metallic faces two more held layers moved CO's and O's energies by 0.06 eV on average (2%), and by 0.13 at most.", "adsorption_energy_eV": {"r²SCAN+rVV10": -2.12, "rev-vdW-DF2": -1.84, "vdW-DF2": -1.26}, "agreement": "The 3 functionals agree on the sign. They span 0.86 eV, or 41% of r²SCAN+rVV10's value.", "lower_product_from_another_start": {"about": "So in r²SCAN+rVV10 the whole adsorbate is at best metastable. The barrier to this wasn't calculated and may be high, and other products may lie lower.", "binding": "It is split into C2H4O (bonded to the surface's W) and O (bonded to the surface's W). Within the adsorbate 1 C–O bond opened.", "energy_from_the_same_zero_eV": {"r²SCAN+rVV10": -3.25, "rev-vdW-DF2": -2.84, "vdW-DF2": -1.96}}, "log10_of_the_desorption_rate_per_s": {"about": "Only an estimate, which takes the binding energy for the barrier. Its prefactor of 1e16 per second is assumed, and could be off by two or three powers of ten. Each 0.1 eV of error in the energy is about another, and r²SCAN+rVV10 mostly binds too strongly, so the true rate is probably higher, and may lie outside the range. A reaction may come first.", "150 °C": {"r²SCAN+rVV10": -9, "range_over_the_functionals": [-9, 1]}, "300 °C": {"r²SCAN+rVV10": -3, "range_over_the_functionals": [-3, 5]}}, "in_r²SCAN+rVV10": {"geometry": {"about": "A bond here is a distance within 0.4 Å of the sum of two covalent radii, or 0.3 Å with H.", "binding": "1 of its C is bonded to 1 W of the surface; 1 of its O is bonded to 2 W of the surface; 1 of its O is bonded to 1 W of the surface.", "bonds_to_the_surface": {"adsorbate C (which had bonds to 1 C and 2 O) to surface W": {"ang": [2.2], "bond_index_ICOBI": [0.56]}, "adsorbate O (which had bonds to 1 C) to surface W": {"ang": [2.1, 2.17], "bond_index_ICOBI": [0.43, 0.36]}, "adsorbate O (which had bonds to 1 C and 1 H) to surface W": {"ang": [2.21], "bond_index_ICOBI": [0.32]}}, "height_of_its_lowest_O_over_the_outermost_W_ang": 1.56, "its_most_changed_bonds_free_and_adsorbed_ang": {"C–O": [[1.203, 1.451], [1.356, 1.465]], "C–H": [[1.09, 1.098], [1.085, 1.089], [1.091, 1.089]], "O–H": [[0.968, 0.973]]}, "largest_move_in_the_slab_but_for_H_ang": {"W": 0.13}, "shortest_distance_to_its_periodic_images_ang": 7.36}, "parts_of_the_energy_eV": {"straining_the_slab": 0.25, "straining_the_adsorbate": 3.96, "joining_the_two_in_those_shapes": -6.33}, "rVV10's_term_within_the_whole_eV": -0.43, "bader_charges_e": {"net_on_the_adsorbate's_atoms": -1.06, "at_its_closest_bonds_before_and_after": {"adsorbate C (which had bonds to 1 C and 2 O)": [1.64, 0.56], "adsorbate O (which had bonds to 1 C)": [-1.23, -1.15], "adsorbate O (which had bonds to 1 C and 1 H)": [-1.15, -1.16], "surface W": [-0.06, 0.23]}}, "dipole_of_the_free_adsorbate_debye": 1.77, "work_function_clean_and_covered_eV": [4.99, 4.34], "d_band_centre_of_the_clean_site_from_the_fermi_level_eV": {"W": 0.0}, "other_relaxed_structures": [{"binding": "1 of its O is bonded to 1 W of the surface.", "closest_bonds": ["adsorbate O (which had bonds to 1 C) to surface W, 2.12 Å"], "energy_from_the_same_zero_eV": -1.3}], "structure": {"about": "In Å, from the slab's nearest atom, with z along the outward normal.", "cell_ang": [[10.951, 0.0, 0.0], [-3.65, 10.325, 0.0], [0.0, 0.0, 28.0]], "adsorbate": ["C 1.36 2.55 3.27", "C 1.44 1.83 1.96", "O 0.11 1.43 1.54", "O 2.20 0.59 2.13", "H 0.74 3.43 3.17", "H 2.36 2.85 3.58", "H 0.93 1.89 4.04", "H 1.70 -0.05 2.66"], "nearest_atoms_of_the_slab": ["W 0.00 0.00 0.00", "W -0.89 2.64 0.03", "W 1.94 2.71 0.01", "W 2.82 0.03 0.09", "W -2.73 0.05 -0.05", "W 0.96 5.24 -0.03", "W 0.94 -2.53 -0.03", "W 0.96 1.35 -2.16", "W 4.62 2.66 -0.05", "W 5.50 0.09 -0.03"]}}, "as_the_other_functionals_relaxed_it": {"rev-vdW-DF2": {"lattice_longer_by_percent": 0.3, "bond_from_its_C_to_W_ang": 2.21}, "vdW-DF2": {"lattice_longer_by_percent": 2.7, "bond_from_its_C_to_W_ang": 2.25}}, "orbital_levels_from_the_vacuum_eV": {"about": "An empty level within 1.2 eV of the vacuum is left out.", "r²SCAN+rVV10": {"free_adsorbate": {"highest_filled": -6.82}}}, "runs_below": "They are those on the slab with its adsorbate, and any that ran out of memory. The references' had like inputs, and are left out with their warnings. The first steps were stopped after six on purpose, which the DFT code can call a failure.", "run_times": ["relaxations with a learned potential, and not DFT (72 atoms): 22 s on one shared H100.", "search for poses with the learned potential PET-MAD-S 1.6.0 and D3 (72 atoms): 730 s on 16 vCPUs (AMD EPYC).", "r²SCAN+rVV10 first steps from several poses in the DFT code, 4 runs (72 atoms): 609 to 1,366 s each on 8 vCPUs (AMD EPYC).", "r²SCAN+rVV10 relaxation, 3 runs (72 atoms): 344 to 896 s each on 8 vCPUs (AMD EPYC).", "run in the DFT code that needed more memory, 2 runs: 329 to 463 s each on 8 vCPUs (AMD EPYC).", "r²SCAN+rVV10 single point (72 atoms): 430 s on 16 vCPUs (AMD EPYC).", "r²SCAN+rVV10 single point, 2 runs (72 atoms): 292 to 307 s each on 8 vCPUs (AMD EPYC).", "rev-vdW-DF2 relaxation, 2 runs (72 atoms): 223 to 250 s each on 8 vCPUs (AMD EPYC).", "rev-vdW-DF2 single point, 2 runs (72 atoms): 93 to 100 s each on 8 vCPUs (AMD EPYC).", "vdW-DF2 relaxation, 2 runs (72 atoms): 355 to 866 s each on 8 vCPUs (AMD EPYC).", "vdW-DF2 single point, 2 runs (72 atoms): 53 to 82 s each on 16 vCPUs (AMD EPYC)."]}